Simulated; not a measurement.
{"fragment": "Rh(CH3)Cl2", "formula": "RhCH3Cl2", "face": "Rh(111)", "about": "Part of a network of reactions for the thermal atomic layer deposition of Rh on itself. The slab was cut from the crystal at rev-vdW-DF2's lattice (a = 3.811 Å), and is 6.6 Å thick, with its lowest 50% of atoms held. In rev-vdW-DF2's tests of this slab with Cl, CO and an adatom, a finer k-mesh than the energies' moved an energy of adsorption by up to 0.01 eV (0.6%), a wider cell (where the site was the same) by 0.04 eV (2.1%), and more held layers by 0.06 eV (3.0%), where the percentages are of those energies' mean size. The clean slab has no moment in rev-vdW-DF2, but r²SCAN+rVV10 has a magnetic state that is 3 meV an atom lower, which isn't used.", "method": "Plane-wave PAW DFT. rev-vdW-DF2 made the structures and vibrations, from starts that learned potentials proposed, and r²SCAN+rVV10, optB88-vdW and RPBE are single points on those structures. optB88-vdW is close kin to rev-vdW-DF2, so their agreement shows little, and RPBE has no dispersion, so it binds large fragments too weakly. A star marks what is adsorbed. Each fragment is alone in its cell on a clean face, where a film that grows is crowded and rough. Energies are electronic, with no zero-point energy unless they say so. The slab is Rh64, with its lowest 32 atoms held, in a cell of 1.01 nm² by 25 Å, with a dipole correction. Its k-mesh is 2×2 shifted for structures and 3×3 shifted for energies, which are extrapolated from a Gaussian smearing of 0.2 eV. Each energy had a search for lower electronic states. rev-vdW-DF2's also tested for a magnet, and the other methods have spin only where it found one. Free molecules and solids were relaxed in rev-vdW-DF2 too, in cells and meshes of their own, and each method has one cutoff for them and the slab. Atoms count as bonded within 1.22 times the sum of their covalent radii plus 0.1 Å, and hollows of different stacking aren't told apart. Wavenumbers are with the slab held still, so by the reduced mass the stretch of a bond to one of its atoms is too low, by up to about half where that atom is much the lighter.", "search": "The learned potential PET-MAD relaxed 112 starts, which were made by docking it at random sites. It then tried 64 changes to the lowest. Another learned potential relaxed 144 more starts. DFT relaxed 5 of the proposed structures.", "known_errors": ["Against 9 binding energies of H, O and small molecules on Ru, Rh and Ir, derived from measurements, the mean absolute error was 0.33 eV (29% of the mean size) in rev-vdW-DF2, 0.49 (43%) in r²SCAN+rVV10, 0.33 (29%) in optB88-vdW and 0.29 (25%) in RPBE. In rev-vdW-DF2, all of them were too strong. RPBE's error is mostly that of NH₃ and two alkanes, which it binds too weakly or not at all. In rev-vdW-DF2, 7 differences between them of over 0.2 eV (0.61 on average) were 25% off, and 100% had the right sign. So rev-vdW-DF2 missed our pass mark (0.2 eV and 25%, with differences under 50% off and 85% right in sign). Trends between faces are barely tested. No measured case had a halogen, a precursor or a large ligand, or was on Mo or a compound.", "In all 26 whole reactions that were checked against tabulated enthalpies (of metal halides, carbonyls and RuO₄), all four methods put the way from the gaseous precursor to the film too far uphill, by a mean 1.6 to 1.9 eV a molecule (47% to 57% of the mean size). Their spread doesn't show this error, and how it's shared among the steps is unknown.", "A random 75 early fragments were searched again, about three times as hard and from another seed. In rev-vdW-DF2 that found a state over 0.1 eV lower (3% of a mean formation energy) in 6 of them, by at most 0.8 eV. The larger ones among them had had about 50 to 65 starts on PET-MAD, where later ones have 112."], "first_starts_that_became_something_else_on_PET-MAD": {"Rh(CH3)Cl* + Cl*": 22, "RhCl2* + CH3*": 1}, "formation_energy_eV": {"reaction": "Rh(solid) + CH4(g) + 2 HCl(g) → Rh(CH3)Cl2* + 1.5 H2(g)", "rev-vdW-DF2": -0.74, "r²SCAN+rVV10": -1.15, "optB88-vdW": -0.84, "RPBE": 0.55, "range": "1.70 eV, 207% of their mean size (0.41 eV without RPBE)", "signs": "differ, but only by RPBE's"}, "in_rev-vdW-DF2": {"bonded": "Rh to 3 Rh; Cl to 2 Rh (×2)", "bonds_to_the_slab_Å": {"Rh1–Rh(s)": [2.48, 2.8, 2.8], "Cl6–Rh(s)": [2.45, 2.57], "Cl7–Rh(s)": [2.45, 2.57]}, "own_bonds_Å": {"Rh1–C2": 2.05, "C2–H3": 1.1, "C2–H4": 1.1, "C2–H5": 1.1, "Rh1–Cl6": 2.33, "Rh1–Cl7": 2.33}, "bader_charge_e": -0.46, "bader_charges_e": {"Rh1": 0.38, "C2": -0.14, "H3": 0.02, "H4": 0.02, "H5": 0.01, "Cl6": -0.37, "Cl7": -0.37}, "work_function_eV": {"clean": 5.43, "with_it": 5.06}, "d_band_centre_of_the_bonded_atoms_when_clean_eV": -1.77, "largest_move_of_a_slab_atom_Å": 0.07, "wavenumbers_cm-1": "48 48 66 72 104 110 156 158 187 191 243 266 497 659 742 1139 1370 1397 2913 3016 3052", "poses_and_their_eV_above_it_on_the_structures_mesh": [["Rh to 3 Rh; Cl to 2 Rh (×2)", 0.0], ["Rh to 3 Rh; Cl to 1 Rh (×2)", 0.09], ["Rh to 3 Rh; Cl to 1 Rh (×2)", 0.11]], "structure_Å": "Rh1 0.00 0.00 2.18; C2 -1.05 0.60 3.83; H3 -1.14 1.70 3.83; H4 -2.04 0.13 3.83; H5 -0.44 0.25 4.68; Cl6 1.20 1.99 2.11; Cl7 -1.12 -2.04 2.11; Rh(s) -1.04 0.60 0.02; Rh(s) 0.38 -1.77 0.04; Rh(s) 1.73 0.56 0.04; Rh(s) 0.31 2.95 0.04; Rh(s) -2.40 -1.74 0.04"}, "run_times": ["a search for a fragment's poses with the learned potential PET-MAD (71 atoms): 404 s on 16 vCPUs (AMD EPYC).", "relaxations with a learned potential, and not DFT (71 atoms): 21 s on one shared H100.", "rev-vdW-DF2 relaxation of a slab, 6 runs (64 to 71 atoms): 27 to 399 s each on 16 vCPUs (AMD EPYC, Intel Xeon).", "rev-vdW-DF2 single point on a slab, with a search for lower electronic states, 4 runs (64 to 71 atoms): 18 to 1,002 s each on 16 vCPUs (AMD EPYC, Intel Xeon).", "r²SCAN+rVV10 single point on a slab, with a search for lower electronic states, 2 runs (64 to 71 atoms): 101 to 147 s each on 16 vCPUs (AMD EPYC).", "optB88-vdW single point on a slab, with a search for lower electronic states, 2 runs (64 to 71 atoms): 40 to 69 s each on 16 vCPUs (AMD EPYC).", "RPBE single point on a slab, with a search for lower electronic states, 2 runs (64 to 71 atoms): 29 to 44 s each on 16 vCPUs (AMD EPYC).", "rev-vdW-DF2 force constants of an adsorbate by finite differences in the DFT code, 2 runs (71 atoms): 227 to 402 s each on 16 vCPUs (AMD EPYC)."]}